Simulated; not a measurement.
{"formula": "SrAg2InF8", "space_group": "P-1", "property": "relaxed structure and formation energy", "method": {"name": "r²SCAN", "program": "dft", "known_error": "On oxides and halides in our tests, it missed measured formation enthalpies by 0.07 eV per atom and volumes by 1% on average. Its competing phases and elements may have used any of our builds. Put on one zero, their energies agreed within 0.13 meV per atom in nine of ten, but about one magnetic run in fifty ended in another state."}, "notes": ["The hull is built from a list of measured and predicted phases of these elements, in the same method. Most of those were relaxed by a learned potential and then loosely by DFT, which in a few left the potential's cell as it was.", "In our tests the cohesive energies of 22 transition metals missed by 0.4 eV per atom on average, and a compound carries its elements' errors in proportion.", "A label such as F1 counts that element's sites, in the structure's order.", "Our list of phases has no other structure of this formula, so none was compared.", "r²SCAN can choose the wrong magnetic order, or give one to a crystal that really has none."], "caution": "Some of these results are doubtful; see the notes after them.", "values": {"formation_energy_eV_per_atom": -2.493, "energy_above_hull_meV_per_atom": 52, "cohesive_energy_eV_per_atom": 3.91, "band_gap_eV": 0.05, "gap_is_direct": false, "least_direct_gap_eV": 0.17, "density_g_per_cm3": 5.56, "volume_Å3_per_atom": 14.2, "magnetic_order": "ferromagnetic", "kind_of_order_is_decided_in_this_method": false, "net_moment_μB_per_formula_unit": 1.0, "dimensions_of_bonding": 3, "is_polar": false, "nearest_neighbours_Å": {"In–F": 2.1, "Ag–F": 2.2, "Sr–F": 2.45}, "neighbours": {"Ag": "8 F at 2.20 to 2.68 Å [AgF₈ cube]", "Sr": "8 F at 2.45 to 2.58 Å [SrF₈ cube]", "In": "8 F (6 at 2.10 to 2.17 and 2 at 2.66 Å)", "F1 and F2": "1 In at 2.10 to 2.11 Å, 2 Ag at 2.44 to 2.68 Å and 1 Sr at 2.47 to 2.49 Å", "F3": "2 In at 2.17 and 2.66 Å and 2 Ag at 2.24 and 2.52 Å", "F4": "2 Ag at 2.20 and 2.45 Å and 2 Sr at 2.45 and 2.58 Å"}, "shortest_distances_of_other_pairs_Å": {"Ag–Ag": 3.69, "Ag–In": 3.71, "Sr–In": 3.76, "Ag–Sr": 3.82}, "lowest_mixture_of_other_formulas": [{"formula": "Sr2InF7", "space_group": "P2_1/c", "share_of_atoms": 0.417, "formation_energy_eV_per_atom": -3.703, "structure_is_from": "the Materials Project"}, {"formula": "Ag2InF5", "space_group": "Pnma", "share_of_atoms": 0.333, "formation_energy_eV_per_atom": -2.009, "structure_is_from": "Alexandria"}, {"formula": "AgF2", "space_group": "Pbca", "share_of_atoms": 0.25, "formation_energy_eV_per_atom": -1.328, "structure_is_from": "the Materials Project"}], "energy_above_that_mixture_meV_per_atom": 52}, "structure": {"cell": {"a": 4.141, "b": 5.489, "c": 7.517, "alpha": 92.87, "beta": 89.76, "gamma": 93.33}, "sites": [["Ag", "2i", 0.488, 0.4968, 0.745], ["Sr", "1a", 0, 0, 0], ["In", "1b", 0, 0, 0.5], ["F", "2i", 0.05, 0.768, 0.2709], ["F", "2i", 0.0448, 0.7641, 0.7097], ["F", "2i", 0.4474, 0.2256, 0.5114], ["F", "2i", 0.5019, 0.2602, 0.0127]], "relaxed_in": "r²SCAN", "before_relaxation": {"source": "a calculated one from the Alexandria database", "space_group": "P-1", "cell": {"a": 4.335, "b": 5.585, "c": 7.647, "alpha": 94.27, "beta": 90.07, "gamma": 91.37}, "sites": [["Ag", "2i", 0.4758, 0.4917, 0.7465], ["Sr", "1a", 0, 0, 0], ["In", "1b", 0, 0, 0.5], ["F", "2i", 0.0869, 0.7717, 0.2676], ["F", "2i", 0.0867, 0.7742, 0.7068], ["F", "2i", 0.4063, 0.2275, 0.5137], ["F", "2i", 0.4751, 0.254, 0.0185]]}}, "notes_on_the_results": {"notes": ["DFT reaches this structure both by itself and after a learned potential has taken the relaxation's first steps. No distortion of lower symmetry was looked for, except any that an order of spins or orbitals brings, so the crystal may be unstable against one.", "The lowest orders that were compared lie within 1 meV per magnetic atom of each other, so in this method the crystal would order only below about 10 K, if at all, unless other pairs of spins couple more strongly.", "Through its 8 F, Ag shares edges with 4 Ag, 4 Sr and 4 In. Through its 8 F, Sr shares edges with 8 Ag, 2 Sr and 2 In. Through its 8 F, In shares edges with 8 Ag, 2 Sr and 2 In.", "The formation energy is relative to fcc Ag, fcc Sr (ferromagnetic in r²SCAN, unlike the real metal; the moments lower that metal by about 8 meV per Sr atom), tetragonal In and F₂ molecules.", "The magnetic order is undecided, since the lowest states are too close to rank with confidence.", "The band gap is indirect, from a point near k = (0.35, −0.12, 0.31) to the zone-boundary point k = (0, 0.5, −0.5). Both edges of the gap belong to the minority spin. The least direct gap within one spin lies at a point near k = (0.25, −0.32, 0.42). Here k is in the reciprocal axes of the conventional cell.", "Without a U, the gap in r²SCAN of a compound with moments on an open d shell can be several times too narrow."]}, "run_times": {"relaxation_and_ground_state": ["The learned potential PET-MAD, first guess at the structure, which DFT may not use (12 atoms): 17 s on 4 vCPUs (AMD EPYC).", "r²SCAN single point, 2 runs (12 atoms, 48 k-points, spin-polarised): 15 to 18 s each on 4 vCPUs (AMD EPYC).", "r²SCAN single point, 30 runs: from 7 s (12 atoms, 160 k-points, light settings) to 1.9 min (48 atoms, 144 k-points, spin-polarised) on 16 vCPUs (AMD EPYC), summing to 12 min.", "r²SCAN relaxation, 3 runs (12 atoms, spin-polarised): from 17 s (80 k-points, 6 steps) to 49 s (240 k-points, 7 steps) on 16 vCPUs (AMD EPYC), summing to 97 s.", "r²SCAN single point with band energies, 2 runs (12 atoms, 576 k-points, spin-polarised): 33 s (bands at 97 k-points) and 53 s (bands at 681 k-points) on 16 vCPUs (AMD EPYC).", "Together these used 4.1 vCPU-hours."]}}